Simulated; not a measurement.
{"formula": "Li2TiGeO5", "space_group": "P4/nmm", "property": "an insulator's onset of absorption, refractive index and limiting solar efficiency", "method": {"name": "an absorption spectrum, starting from the crystal as relaxed in r²SCAN", "program": "dft", "settings": {"gap": "G0W0", "wavelength": 589, "thickness": 500}, "run_in": "r²SCAN", "by_quantity": ["optical gap: r²SCAN with independent particles and G₀W₀'s gap, where absorption reaches 1 per μm; by direct transitions alone, 0.44 eV above the indirect gap", "band gap: G₀W₀ from r²SCAN", "birefringence: r²SCAN with independent particles and G₀W₀'s gap, at 589 nm; in size", "birefringence: r²SCAN with independent particles and G₀W₀'s gap, at long wavelengths; in size", "electronic permittivity: r²SCAN with independent particles and G₀W₀'s gap; a mean over directions", "refractive index: r²SCAN with independent particles and G₀W₀'s gap, at 589 nm; a mean over directions", "refractive index: r²SCAN with independent particles and G₀W₀'s gap, at long wavelengths; a mean over directions"], "in_general": "Direct transitions are summed as independent particles, usually on r²SCAN's bands, and all are moved by one shift, to the chosen method's least direct gap. Excitons, local fields, phonons and spin–orbit coupling are left out. G₀W₀'s gap includes the DFT code's correction for its incomplete basis. Abbe numbers are typically a quarter too high, and absorption near the edge is often only half the measured. The DFT code gives the shifted dielectric function and the gap's transitions, from few k-points, since it interpolates by k·p theory. Our own scripts work out the absorption, indices, Kane energy and a film's limiting efficiency under NREL's ASTM G173 spectrum.", "caveats": ["A shift to G₀W₀'s gap, with no excitons to draw the absorption back down, tends to make the index and its dispersion too low, most where the gap is wide."]}, "notes": ["A shift to G₀W₀'s gap, with no excitons to draw the absorption back down, tends to make the index and its dispersion too low, most where the gap is wide. Our tests of the index and the Abbe number were with HSE06's gap."], "caution": "Some of these results are doubtful; see the notes after them.", "values": {"photon_energy_at_which_absorption_reaches_1_per_μm_in_eV": "6.8 (by direct transitions alone, 0.44 eV above the indirect gap)", "height_of_the_onset_of_absorption_above_the_band_gap_in_eV": 0.44, "Kane_energy_of_the_transition_across_the_least_direct_gap_in_eV": 0.0, "spread_of_the_onset_of_absorption_between_polarisations_in_eV": 0.17, "absorption_coefficient_at_589_nm_in_per_μm": 0, "limiting_solar_efficiency_of_a_film_500_nm_thick_in_%": 0, "refractive_index_at_589_nm": 1.81, "refractive_index_at_589_nm_if_that_lies_below_the_direct_gap": 1.81, "long-wave_refractive_index_by_independent_particles": 1.79, "electronic_permittivity_by_independent_particles": 3.2, "birefringence_at_589_nm": 0.079, "birefringence_at_589_nm_if_that_lies_below_the_direct_gap": 0.079, "long-wave_birefringence_by_independent_particles": 0.075, "Abbe_number": 51.4, "band_gap_by_G₀W₀_to_which_the_spectrum_is_moved_in_eV": 6.36}, "structure": {"origin_choice": 2, "cell": {"a": 6.603, "c": 4.432}, "sites": [["Li", "4d", 0, 0, 0], ["Ti", "2c", 0.25, 0.25, 0.3914], ["Ge", "2b", 0.75, 0.25, 0.5], ["O", "2c", 0.25, 0.25, 0.7756], ["O", "8i", 0.25, 0.5367, 0.2662]], "relaxed_in": "r²SCAN", "starting_structure": "a calculated one from the Materials Project"}, "notes_on_the_results": {"notes": ["Optical spectrum by independent particles, in the DFT code with r²SCAN, without excitons, local fields, phonons or spin–orbit coupling. Every transition is moved up by 2.27 eV, which makes the least direct gap the same as in G₀W₀ from r²SCAN, 6.61 eV. The band gap in G₀W₀ from r²SCAN is 6.36 eV, and without phonons nothing is absorbed between the two.", "The transition across r²SCAN's least direct gap, at Γ, is forbidden or nearly so: its Kane energy 2|p|²/m is under 0.01 eV. The first one at that point whose mean Kane energy is 1 eV or more lies 1.68 eV higher.", "Averaged over polarisations, absorption reaches 1 per μm (10⁴ cm⁻¹) at 6.80 eV, which is 0.44 eV above the band gap of 6.36 eV, and 10 per μm at 7.27 eV. At 589 nm (2.10 eV) there is none.", "Some polarisation reaches 1 per μm at 6.78 eV, and at 6.95 eV all of them do, a spread of 0.17 eV. By axis, it is first reached at 6.78 eV across c and 6.95 eV along c.", "Up to 14 eV, the mean ε₂ has peaks of 3.7 at 8.2 eV, 6.2 at 9.4 eV and 2.8 at 13.0 eV.", "With the ions held, the mean permittivity is 3.20 in the static limit, for a long-wave index of 1.79 and a birefringence of 0.075. At 589 nm the mean refractive index is 1.81 (1.78 across c and 1.86 along c), with a birefringence of 0.079. The mean index rises by 0.0158 from 656 to 486 nm, for an Abbe number of 51.4.", "So wide a gap takes little sunlight: a film 500 nm thick would have a limiting efficiency of 0.0%.", "The compact d levels of Ti converge very slowly with the basis in GW, so where they form a band edge, the gap rests on the DFT code's correction for that basis, and may be off by a few tenths of an eV. But its accuracy isn't established for Ti, where the error may be larger."], "on_the_method": {"caveats": ["The compact d levels of Ti converge very slowly with the basis in GW, so where they form a band edge, the gap rests on the DFT code's correction for that basis, and may be off by a few tenths of an eV. But its accuracy isn't established for Ti, where the error may be larger."]}}, "run_times": {"this_calculation": ["G₀W₀@r²SCAN quasiparticle energies with their ground state, 2 runs (18 atoms, 501 bands, 100 eV screening cutoff): 27 s (16 k-points) and 44 s (32 k-points) on 4 vCPUs (Intel Xeon).", "G₀W₀@r²SCAN quasiparticle energies without the basis correction, with their ground state (18 atoms, 32 k-points, 501 bands, 100 eV screening cutoff): 2.3 min on 4 vCPUs (Intel Xeon).", "G₀W₀@r²SCAN quasiparticle energies with the basis correction, with their ground state (18 atoms, 32 k-points, 343 bands, 100 eV screening cutoff): 2.2 min on 4 vCPUs (Intel Xeon).", "r²SCAN single point with band energies (18 atoms, 48 k-points, bands at 5 k-points): 7 s on 4 vCPUs (Intel Xeon).", "r²SCAN single point with independent-particle optics, 2 runs (18 atoms, 90 k-points): 21 s (1 k-point for the optics, 39 empty bands) and 9.4 min (56 empty bands, k·p interpolation between the k-points) on 4 vCPUs (Intel Xeon).", "Together these used 62 vCPU-minutes."]}}